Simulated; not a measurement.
{"formula": "Fe2PaVO8", "space_group": "I-4m2", "property": "effective masses", "method": {"name": "r²SCAN+U without spin–orbit coupling or phonons, as the bare bands' conductivity masses, averaged over each edge's carriers at 300 K", "program": "The DFT code and BoltzTraP2 26.3.1", "known_error": "We have no test on magnets or on bands as narrow as its electrons', whose masses depend strongly on the functional and the U, and whose real carriers often hop as small polarons."}, "notes": ["A carrier's mass is the harmonic mean over directions.", "The distance to the next band is the least at one k-point, among the states within 0.1 eV of the edge.", "The moments are held in their order, which a real crystal may have lost at 300 K. Another order, even of nearly the same energy, can halve or double a heavy mass.", "The magnetic cell is 4 times as large as the crystal's primitive cell. That folds the bands, so the next band can be the same one, brought from another wavevector.", "These masses can depend strongly on the U, and with the same U two codes differed by a quarter in one of our tests. Real carriers in such a crystal may hop as small polarons, which are left out.", "In reality an actinide's 5f bands are much changed by spin–orbit coupling and by correlation, which are left out, so the figures for any edge that is made of them are only a rough guide.", "The remaining notes are on the crystal's structure and ground state.", "Few compounds of Pa have been made, so a missing competing phase is likelier than usual.", "In our tests on oxides, the gap in r²SCAN with a U missed measured ones by 0.5 eV on average, and was about as often too wide as too narrow.", "With spin–orbit coupling a gap in r²SCAN+U is usually too narrow, so it needn't be nearer the real one than the gap without.", "r²SCAN+U can choose the wrong magnetic order, or give one to a crystal that really has none."], "caution": "Some of these results are doubtful; see the notes after them.", "values": {"electron_mass_mₑ": 9.5, "electron_masses_by_direction_mₑ": {"in the ab plane": 14, "along c": 5.7}, "electron_density_of_states_mass_mₑ": 9.1, "effective_density_of_conduction_states_at_300_K_per_cm3": 6.8e+20, "distance_to_the_next_conduction_band_of_its_spin_eV": 0.0, "hole_mass_mₑ": 1.4, "hole_masses_by_direction_mₑ": {"in the ab plane": 1.1, "along c": 4.2}, "hole_density_of_states_mass_mₑ": 3.6, "effective_density_of_valence_states_at_300_K_per_cm3": 1.7e+20, "distance_to_the_next_valence_band_of_its_spin_eV": 0.0}, "structure": {"cell": {"a": 6.535, "c": 6.734}, "sites": [["Fe", "2a", 0, 0, 0], ["Fe", "2c", 0, 0.5, 0.25], ["Pa", "2b", 0, 0, 0.5], ["V", "2d", 0, 0.5, 0.75], ["O", "8i", 0.2213, 0, 0.181], ["O", "8i", 0.314, 0, 0.5463]], "relaxed_in": "r²SCAN+U (U = 2.5 eV on Fe and 1 eV on V)", "starting_structure": "a calculated one from the Alexandria database"}, "ground_state": {"method": "r²SCAN+U", "program": "dft", "energy_above_hull_meV_per_atom": 305, "magnetic_order": "antiferromagnetic"}, "notes_on_the_results": {"notes": ["The gap of these bands, 0.97 eV, is well under HSE06's, 1.88, but HSE06 can overstate the gaps of such compounds, so either may be the nearer.", "The remaining notes are on the crystal's structure and ground state.", "The ground state's band edges weren't searched for again with spin–orbit coupling, so its gap with that may be too wide."]}, "run_times": {"this_property": ["r²SCAN+U single point with band energies, 9 runs (48 atoms, 4×4×4 k-mesh, spin-polarised): from 4.7 min (bands at 27 k-points) to 20 min (bands at 180 k-points) on 16 vCPUs (Intel Xeon), summing to 2.0 h.", "BoltzTraP2, band interpolation and Boltzmann transport (48 atoms, 30 bands, 649 irreducible k-points): 26 s on 4 vCPUs (AMD EPYC).", "Together these used 31 vCPU-hours."]}}